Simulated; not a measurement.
{"fragment": "Rh(cod)Cp", "formula": "RhC13H17", "abbreviations": {"cod": "1,5-cyclooctadiene, C8H12", "Cp": "cyclopentadienyl, C5H5"}, "face": "Rh(100)", "about": "Part of a network of reactions for the thermal atomic layer deposition of Rh on itself. The slab was cut from the crystal at rev-vdW-DF2's lattice (a = 3.811 Å), and is 7.6 Å thick, with its lowest 60% of atoms held. In rev-vdW-DF2 its surface energy is 14% above that of the lowest face that was tried, (111). In rev-vdW-DF2's tests of this slab with Cl, CO and an adatom, a finer k-mesh than the energies' moved an energy of adsorption by up to 0.01 eV (0.6%), a wider cell (where the site was the same) by 0.007 eV (0.4%), and more held layers by 0.02 eV (1.1%), where the percentages are of those energies' mean size.", "method": "Plane-wave PAW DFT. rev-vdW-DF2 made the structures and vibrations, from starts that learned potentials proposed, and r²SCAN+rVV10, optB88-vdW and RPBE are single points on those structures. optB88-vdW is close kin to rev-vdW-DF2, so their agreement shows little, and RPBE has no dispersion, so it binds large fragments too weakly. A star marks what is adsorbed. Each fragment is alone in its cell on a clean face, where a film that grows is crowded and rough. Energies are electronic, with no zero-point energy unless they say so. The slab is Rh125, with its lowest 75 atoms held, in a cell of 1.82 nm² by 27.5 Å, with a dipole correction. Its k-mesh is 2×2 shifted for structures and 3×3 shifted for energies, which are extrapolated from a Gaussian smearing of 0.2 eV. Each energy had a search for lower electronic states. rev-vdW-DF2's also tested for a magnet, and the other methods have spin only where it found one. Free molecules and solids were relaxed in rev-vdW-DF2 too, in cells and meshes of their own, and each method has one cutoff for them and the slab. Atoms count as bonded within 1.22 times the sum of their covalent radii plus 0.1 Å, and hollows of different stacking aren't told apart. Wavenumbers are with the slab held still, so by the reduced mass the stretch of a bond to one of its atoms is too low, by up to about half where that atom is much the lighter.", "search": "The learned potential PET-MAD relaxed 112 starts, which were made by bringing the free molecule down onto the face, so a form that lies behind a barrier isn't among them. It then tried 96 changes to the lowest. Another learned potential relaxed 144 more starts. DFT relaxed 4 of the proposed structures. Its metal stayed off the slab. ", "known_errors": ["Against 9 binding energies of H, O and small molecules on Ru, Rh and Ir, derived from measurements, the mean absolute error was 0.33 eV (29% of the mean size) in rev-vdW-DF2, 0.49 (43%) in r²SCAN+rVV10, 0.33 (29%) in optB88-vdW and 0.29 (25%) in RPBE. In rev-vdW-DF2, all of them were too strong. RPBE's error is mostly that of NH₃ and two alkanes, which it binds too weakly or not at all. In rev-vdW-DF2, 7 differences between them of over 0.2 eV (0.61 on average) were 25% off, and 100% had the right sign. So rev-vdW-DF2 missed our pass mark (0.2 eV and 25%, with differences under 50% off and 85% right in sign). Trends between faces are barely tested. No measured case had a halogen, a precursor or a large ligand, or was on Mo or a compound.", "In all 26 whole reactions that were checked against tabulated enthalpies (of metal halides, carbonyls and RuO₄), all four methods put the way from the gaseous precursor to the film too far uphill, by a mean 1.6 to 1.9 eV a molecule (47% to 57% of the mean size). Their spread doesn't show this error, and how it's shared among the steps is unknown.", "A random 75 early fragments were searched again, about three times as hard and from another seed. In rev-vdW-DF2 that found a state over 0.1 eV lower (3% of a mean formation energy) in 6 of them, by at most 0.8 eV. The larger ones among them had had about 50 to 65 starts on PET-MAD, where later ones have 112."], "adsorption_energy_eV": {"reaction": "Rh(cod)Cp(g) → Rh(cod)(Cp)*", "rev-vdW-DF2": -1.98, "r²SCAN+rVV10": -2.4, "optB88-vdW": -1.95, "RPBE": -0.28, "range": "2.12 eV, 128% of their mean size (0.45 eV without RPBE)", "signs": "agree"}, "formation_energy_eV": {"reaction": "Rh(solid) + 13 CH4(g) → Rh(cod)(Cp)* + 17.5 H2(g)", "rev-vdW-DF2": 11.95, "r²SCAN+rVV10": 13.21, "optB88-vdW": 11.97, "RPBE": 15.56, "range": "3.61 eV, 27% of their mean size (1.26 eV without RPBE)", "signs": "agree"}, "desorption": {"about": "Whole, by detailed balance with an ideal gas, assuming that every collision sticks with no barrier, on 15 sites a nm². It may react sooner. The adsorbate's atoms vibrate harmonically on a rigid slab, with imaginary modes and those under 50 cm⁻¹ raised to that, which understates the entropy of what is loosely bound.", "°C": [200, 300, 400], "rev-vdW-DF2_zero_point_change_on_adsorbing_eV": -0.08, "free_energy_of_adsorption_at_10_Pa_eV": {"rev-vdW-DF2": [-0.67, -0.39, -0.12], "r²SCAN+rVV10": [-1.09, -0.82, -0.55], "optB88-vdW": [-0.64, -0.37, -0.1]}, "log10_rate_constant_per_s": {"rev-vdW-DF2": [-3.4, 0.2, 2.7], "r²SCAN+rVV10": [-8.0, -3.6, -0.5], "optB88-vdW": [-3.2, 0.4, 2.9], "range": [4.8, 4.0, 3.4]}, "unbound_at_this_structure_or_too_weakly_bound_for_a_rate_in": ["RPBE"]}, "in_rev-vdW-DF2": {"bonded": "C to 1 Rh (×4); C to 2 Rh", "bonds_to_the_slab_Å": {"C22–Rh(s)": [2.29], "C24–Rh(s)": [2.16], "C26–Rh(s)": [2.16], "C28–Rh(s)": [2.31], "C30–Rh(s)": [2.42, 2.5]}, "own_bonds_Å": {"Rh1–C2": 2.13, "Rh1–C4": 2.11, "C2–C4": 1.42, "C4–C6": 1.51, "C6–C9": 1.54, "Rh1–C12": 2.12, "C9–C12": 1.52, "Rh1–C14": 2.12, "C12–C14": 1.42, "C14–C16": 1.51, "C2–C19": 1.52, "C16–C19": 1.54, "Rh1–C22": 2.28, "Rh1–C24": 2.49, "C22–C24": 1.48, "Rh1–C26": 2.49, "C24–C26": 1.49, "Rh1–C28": 2.28, "C26–C28": 1.48, "Rh1–C30": 2.3, "C22–C30": 1.47, "C28–C30": 1.47}, "bader_charge_e": 0.09, "bader_charges_e": {"Rh1": 0.48, "C2": -0.08, "C4": -0.07, "C6": 0.06, "C9": 0.05, "C12": -0.07, "C14": -0.08, "C16": 0.06, "C19": 0.06, "C22": -0.19, "C24": -0.13, "C26": -0.12, "C28": -0.18, "C30": -0.16}, "work_function_eV": {"clean": 5.37, "with_it": 4.06}, "d_band_centre_of_the_bonded_atoms_when_clean_eV": -1.69, "largest_move_of_a_slab_atom_Å": 0.09, "wavenumbers_cm-1": "25 31 42 61 62 82 84 128 158 164 179 249 263 297 331 334 346 379 382 442 471 480 498 530 559 673 678 711 718 731 743 748 766 783 808 823 826 839 859 861 878 899 899 941 943 961 966 981 983 989 992 1059 1070 1141 1157 1169 1198 1199 1212 1214 1223 1238 1282 1287 1292 1303 1316 1318 1352 1353 1417 1426 1441 1448 1451 1468 2900 2902 2952 2960 2962 2964 2987 2994 3003 3006 3017 3022 3026 3028 3073 3082 3109", "poses_and_their_eV_above_it_on_the_structures_mesh": [["C to 1 Rh (×4); C to 2 Rh", 0.0], ["C to 1 Rh (×5)", 0.0]], "structure_Å": "Rh1 0.00 0.00 4.13; C2 -1.34 0.58 5.68; H3 -2.13 1.18 5.21; C4 -1.41 -0.83 5.47; H5 -2.25 -1.21 4.89; C6 -0.75 -1.86 6.35; H7 -0.77 -2.82 5.81; H8 -1.34 -2.02 7.28; C9 0.71 -1.51 6.69; H10 1.28 -2.44 6.87; H11 0.77 -0.93 7.63; C12 1.38 -0.73 5.57; H13 2.16 -1.27 5.02; C14 1.43 0.69 5.53; H15 2.26 1.13 4.96; C16 0.80 1.62 6.54; H17 1.41 1.67 7.46; H18 0.81 2.63 6.11; C19 -0.65 1.22 6.87; H20 -1.21 2.12 7.17; H21 -0.69 0.54 7.73; C22 -1.16 -0.26 2.18; H23 -2.17 -0.60 2.44; C24 -0.77 1.17 2.07; H25 -1.35 1.96 2.55; C26 0.72 1.21 2.07; H27 1.26 2.03 2.55; C28 1.19 -0.19 2.20; H29 2.21 -0.48 2.45; C30 0.04 -1.10 2.11; H31 0.06 -2.16 2.35; Rh(s) -1.40 -1.09 0.07; Rh(s) -1.36 1.61 0.04; Rh(s) 1.32 1.62 0.04; Rh(s) 1.36 -1.10 0.08"}, "run_times": ["a search for a fragment's poses with the learned potential PET-MAD (156 atoms): 2,037 s on 16 vCPUs (AMD EPYC).", "relaxations with a learned potential, and not DFT (156 atoms): 33 s on one shared H100.", "rev-vdW-DF2 relaxation of a slab, 5 runs (125 to 156 atoms): 209 to 2,812 s each on 16 vCPUs (AMD EPYC, Intel Xeon).", "a run of the DFT code that needed more memory, 2 runs (125 to 156 atoms): 321 to 1,071 s each on 16 vCPUs (AMD EPYC, Intel Xeon).", "rev-vdW-DF2 single point on a slab, with a search for lower electronic states, 2 runs (125 to 156 atoms): 748 to 957 s each on 32 vCPUs (AMD EPYC, Intel Xeon).", "r²SCAN+rVV10 single point on a slab, with a search for lower electronic states, 2 runs (125 to 156 atoms): 551 to 620 s each on 16 vCPUs (AMD EPYC, Intel Xeon).", "optB88-vdW single point on a slab, with a search for lower electronic states, 2 runs (125 to 156 atoms): 224 to 231 s each on 16 vCPUs (AMD EPYC, Intel Xeon).", "RPBE single point on a slab, with a search for lower electronic states, 2 runs (125 to 156 atoms): 101 to 162 s each on 16 vCPUs (AMD EPYC).", "rev-vdW-DF2 single point on a slab, with a search for lower electronic states (125 atoms): 273 s on 16 vCPUs (Intel Xeon).", "rev-vdW-DF2 force constants of an adsorbate by finite differences in the DFT code, 6 runs (156 atoms): 1,420 to 2,112 s each on 16 vCPUs (AMD EPYC)."]}